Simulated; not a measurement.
{"subject": "Diffusion of one Fe adatom at a close-packed step of Pd(100)", "series": ["Adatoms at a close-packed step of Pd(100), in which the adatom changes", "Fe adatoms at a close-packed step of metals' fcc (100) faces, in which the substrate's metal changes"], "substrate": "The cell has Pd₈₀ and one adatom, in 10.96 × 12.56 Å at 84°, and is 23.5 Å high. It was cut from the fcc crystal (a = 3.875 Å in PBEsol), with close-packed rows along x, and its lowest 40 atoms are held. The slab is the vicinal (9 1 1) face, whose straight steps have no kinks and lie only four or five rows apart. The clean slab was relaxed in each semilocal method, also from one random shake, which found nothing lower by over 0.02 eV. No other reconstruction was tried, whatever the real face does.", "method": {"PBEsol": "Plane-wave PAW in the DFT code, with a cutoff of 420 eV (the middle of a smooth one), 3 × 3 k-points centred on Γ, Gaussian smearing of 0.15 eV extrapolated to zero, and a dipole correction. Spin is collinear, with a free moment. Each site and saddle is converged to 0.03 eV/Å on DFT's own forces, and each saddle's DFT curvature along its path is negative or nearly zero, unless a doubt says otherwise. Forces had an SCF tolerance of 1e-6 eV an atom, which is looser than the default. Each energy had the default, and the program's search for lower electronic states. In a magnetic slab that search keeps the order of the slab's moments.", "r²SCAN+rVV10": "Converged in the same way at its own lattice constant (+0.4%), with a cutoff of 510 eV. Its points began at PBEsol's, and it had no search of its own for other sites or paths.", "RPBE": "Converged in the same way at its own lattice constant (+2.7%), with a cutoff of 420 eV. Its points began at PBEsol's, and it had no search of its own for other sites or paths.", "search": "The learned potential PET-OMat-S v1.0.0, corrected to this case's 27 PBEsol points, proposed the structures. From 20 unlike places it found 4 sites and traced 6 paths between sites, and 1 exchange with one surface atom, of which DFT followed the lowest if it came within about 0.6 eV of the hops. Every energy here is DFT's, but which sites a saddle joins, and the stability of each point in other directions, rest on that corrected potential.", "left_out": "The energies have no zero-point or thermal part, and no spin–orbit coupling. The cell is neutral, and the surface has no defects but those named."}, "known_errors": ["Against 5 measured barriers along steps, r²SCAN+rVV10's median error is 35% (0.27 eV), and against 10 measured Ehrlich–Schwoebel barriers it is 0.15 eV (120% of their mean size), with 0.68 eV the worst. PBEsol's are 39% and 136%, and RPBE's 30% and 98%. Always guessing the median measured value would err by 18% and 0.05 eV (44%), so both miss our marks. It was noticed afterwards that one measured descent probably counts from a trap at the step's brink. Counted so, r²SCAN+rVV10's median error falls to 0.10 eV (85%), which still misses. Real steps have kinks, at which descent can be easier. On flat faces, mostly of metals, r²SCAN+rVV10's barriers have a median error of 26% against 87 measurements, which misses our mark of 20%.", "Against 26 measured adsorption energies of metal atoms, nearly all on metals, r²SCAN+rVV10's median error is 26% (0.53 eV; always guessing the measured median gives 15%), and it binds too strongly in 21. That misses our mark of 10%.", "A harder search from other starts, begun on another potential, was made for 7 random cases of this sort (1 slower one had not ended, and may do worse). It changed none of 27 barriers by over 0.03 eV, and 1 more had a value in only one of the searches. Rearranged structures are only met by chance, and it met one over 0.1 eV below the usual search's lowest in none of those cases.", "In 4 random cases at steps, one more layer with a finer k-mesh and more vacuum changed barriers by a mean of 0.02 eV (4% of their mean size) and at most 0.05 eV, and adsorption energies by a mean of 0.01 eV (1% or less of their mean size) and at most 0.01 eV. It changed one case's Ehrlich–Schwoebel barriers by more, from +0.09 to -0.06 eV by a hop, and from -0.07 to -0.16 by exchange. Wider terraces weren't tried. "], "meanings": "An adsorption energy is from the clean slab and the free atom, and is negative where the atom binds. The terrace's hop runs along the step, between the first and second rows behind the edge's own. A barrier for descending counts from the lowest site at the brink, or from the terrace's if the brink has none. An Ehrlich–Schwoebel barrier is the descent's saddle less that of the terrace's hop. In an exchange the adatom takes the place of an atom of the edge, and pushes it out to the step's foot. Exchange on the terrace and along the foot isn't covered, though on some (100) faces it is the terrace's easier move.", "doubts": ["Some of these results are doubtful; see the notes after them."], "energies_eV": {"barrier for hopping on the terrace": {"PBEsol": 1.119, "r²SCAN+rVV10": 1.168, "RPBE": 1.015}, "barrier for hopping along the step's foot": {"PBEsol": 0.748, "r²SCAN+rVV10": 0.722, "RPBE": 0.652}, "barrier for descending by a hop": {"PBEsol": 1.371, "r²SCAN+rVV10": 1.445, "RPBE": 1.236}, "Ehrlich–Schwoebel barrier, by a hop": {"PBEsol": 0.359, "r²SCAN+rVV10": 0.423, "RPBE": 0.316}, "barrier for descending by exchange": {"PBEsol": 0.417, "r²SCAN+rVV10": 0.414, "RPBE": 0.299}, "Ehrlich–Schwoebel barrier, by exchange": {"PBEsol": -0.595, "r²SCAN+rVV10": -0.608, "RPBE": -0.621}, "energy at the step's foot, from the terrace": {"PBEsol": -0.4, "r²SCAN+rVV10": -0.365, "RPBE": -0.315}, "adsorption energy at the step's foot": {"PBEsol": -5.581, "r²SCAN+rVV10": -5.188, "RPBE": -4.326}}, "agreement_between_methods": ["The barrier for hopping along the step's foot spans 0.096 eV among these 3 methods, or 14% of their mean size.", "The adsorption energy at the step's foot spans 1.255 eV among these 3 methods, or 25% of their mean size.", "Of descent by a hop and descent by exchange, descent by exchange is lower in PBEsol, r²SCAN+rVV10 and RPBE.", "They agree on the sign of each energy that more than one of them gives."], "rates_per_second": {"about": "At 25, 100, 250 and 400 °C, for crossing one copy of that saddle from the site that its barrier counts from, by transition-state theory with no tunnelling or recrossing. Every method takes PBEsol's prefactors, which treat the adatom alone, on a held slab, as a quantum harmonic oscillator. The prefactors haven't been checked against measurements, and an error of 0.1 eV in a barrier changes a rate 49-fold at 25 °C and 5.6-fold at 400 °C.", "hopping on the terrace": {"prefactor": "4.1e12, 4.1e12, 4.1e12, 4.1e12 (from vibrations of 5.3, 5.4 and 5.9 THz at the site, and 5.9 and 7.0 THz across the saddle)", "PBEsol": "5.0e-7, 3.1e-3, 6.8e1, 1.7e4", "r²SCAN+rVV10": "7.4e-8, 6.9e-4, 2.3e1, 7.3e3", "RPBE": "2.9e-5, 8.0e-2, 6.8e2, 1.0e5", "fastest_over_slowest": "3.9e2, 1.2e2, 30, 14"}, "hopping along the step's foot": {"prefactor": "5.9e12, 5.8e12, 5.8e12, 5.8e12 (from vibrations of 4.8, 5.0 and 6.1 THz at the site, and 3.7 and 7.0 THz across the saddle)", "PBEsol": "1.3e0, 4.6e2, 3.6e5, 1.5e7", "r²SCAN+rVV10": "3.7e0, 1.0e3, 6.4e5, 2.3e7", "RPBE": "5.6e1, 9.1e3, 3.0e6, 7.6e7", "fastest_over_slowest": "42, 20, 8.4, 5.2"}, "descending by a hop": {"prefactor": "4.2e12, 4.2e12, 4.1e12, 4.1e12 (from vibrations of 5.2, 5.4 and 5.9 THz at the site, and 5.8 and 6.9 THz across the saddle)", "PBEsol": "2.8e-11, 1.3e-6, 2.6e-1, 2.2e2", "r²SCAN+rVV10": "1.6e-12, 1.3e-7, 5.0e-2, 6.3e1", "RPBE": "5.3e-9, 8.4e-5, 5.1e0, 2.3e3", "fastest_over_slowest": "3.4e3, 6.6e2, 1.0e2, 37"}, "descending by exchange": {"prefactor": "4.1e12, 4.1e12, 4.1e12, 4.1e12 (assumed to be that for hopping on the terrace, so these rates may be tenfold off or more)", "PBEsol": "3.7e5, 9.5e6, 3.9e8, 3.1e9", "r²SCAN+rVV10": "4.1e5, 1.0e7, 4.2e8, 3.2e9", "RPBE": "3.6e7, 3.7e8, 5.4e9, 2.3e10", "fastest_over_slowest": "99, 39, 14, 7.6"}}, "sites_and_saddles_in_PBEsol": {"terrace site": {"nearest_neighbours_A": "4 Pd at 2.39", "distance_beyond_the_edge's_row_A": -4.04, "height_over_the_edge's_row_A": 1.43, "most_displaced_atom_of_the_slab": "Pd, by 0.10 Å", "adatom's_Bader_charge_e": 0.61, "adatom's_Hirshfeld_moment_muB": 3.54, "cell's_moment_muB": 7.88, "change_in_the_work_function_eV": -0.26, "atoms_around_the_adatom_A": "Fe 0.00 0.00 0.00; Pd -1.42 -1.20 -1.49; Pd 1.43 -1.20 -1.49; Pd -1.41 1.59 -1.08; Pd 1.42 1.59 -1.08; Pd 0.00 0.48 -3.18"}, "saddle on the terrace": {"energy_over_the_terrace_site_eV": 1.119, "nearest_neighbours_A": "2 Pd at 2.26", "distance_beyond_the_edge's_row_A": -4.02, "height_over_the_edge's_row_A": 1.7, "most_displaced_atom_of_the_slab": "Pd, by 0.18 Å", "adatom's_Bader_charge_e": 0.56, "adatom's_Hirshfeld_moment_muB": 3.6, "cell's_moment_muB": 7.19, "change_in_the_work_function_eV": -0.38, "adatom's_rough_share_of_the_motion_along_the_path": 0.93, "atoms_around_the_adatom_A": "Fe 0.00 0.00 0.00; Pd 0.00 -1.27 -1.87; Pd 0.00 1.76 -1.42; Pd -2.72 -1.11 -1.76; Pd 2.72 1.57 -1.37; Pd -2.72 1.58 -1.37; Pd 2.73 -1.12 -1.77; Pd -1.36 0.52 -3.47; Pd 1.36 0.52 -3.47"}, "site at the brink": {"energy_over_the_terrace_site_eV": 0.108, "nearest_neighbours_A": "4 Pd at 2.39", "distance_beyond_the_edge's_row_A": -1.32, "height_over_the_edge's_row_A": 1.41, "most_displaced_atom_of_the_slab": "Pd, by 0.11 Å", "adatom's_Bader_charge_e": 0.59, "adatom's_Hirshfeld_moment_muB": 3.53, "cell's_moment_muB": 7.53, "change_in_the_work_function_eV": -0.27, "atoms_around_the_adatom_A": "Fe 0.00 0.00 0.00; Pd -1.42 -1.20 -1.50; Pd 1.43 -1.20 -1.49; Pd -1.42 1.56 -1.13; Pd 1.42 1.56 -1.13; Pd 0.00 0.51 -3.19"}, "saddle of the descent by a hop": {"energy_over_the_terrace_site_eV": 1.478, "nearest_neighbours_A": "2 Pd at 2.26", "distance_beyond_the_edge's_row_A": 0.61, "height_over_the_edge's_row_A": 1.6, "most_displaced_atom_of_the_slab": "Pd, by 0.14 Å", "adatom's_Bader_charge_e": 0.52, "adatom's_Hirshfeld_moment_muB": 3.67, "cell's_moment_muB": 6.28, "change_in_the_work_function_eV": -0.45, "adatom's_rough_share_of_the_motion_along_the_path": 0.95, "atoms_around_the_adatom_A": "Fe 0.00 0.00 0.00; Pd 1.51 -0.35 -1.65; Pd -1.51 -0.35 -1.65; Pd 0.00 1.42 -3.10; Pd 1.37 -3.02 -2.02; Pd -1.37 -3.02 -2.02; Pd 0.00 -1.34 -3.68"}, "saddle of the descent by exchange": {"energy_over_the_terrace_site_eV": 0.525, "nearest_neighbours_A": "1 Pd at 2.29, 1 Pd at 2.30, 1 Pd at 2.37, 1 Pd at 2.47, 1 Pd at 2.53", "distance_beyond_the_edge's_row_A": -1.0, "height_over_the_edge's_row_A": 0.61, "most_displaced_atom_of_the_slab": "Pd, by 1.07 Å, with its neighbours 1 Fe at 2.29, 1 Pd at 2.57, 1 Pd at 2.66, 1 Pd at 2.72 Å", "adatom's_Bader_charge_e": 0.63, "adatom's_Hirshfeld_moment_muB": 3.33, "cell's_moment_muB": 6.76, "change_in_the_work_function_eV": -0.09, "adatom's_rough_share_of_the_motion_along_the_path": 0.5, "atoms_around_the_adatom_A": "Fe 0.00 0.00 0.00; Pd -1.07 2.02 0.04; Pd -1.07 -1.91 -0.72; Pd 2.01 1.20 -0.37; Pd 0.49 0.10 -2.42; Pd 1.83 -1.58 -0.73; Pd -2.16 0.09 -2.35; Pd 0.51 2.81 -1.95; Pd -3.60 1.14 -0.41; Pd 0.46 -2.64 -2.86; Pd 3.23 0.09 -2.48; Pd -3.70 -1.57 -0.79"}, "site at the step's foot": {"energy_over_the_terrace_site_eV": -0.4, "nearest_neighbours_A": "2 Pd at 2.40, 2 Pd at 2.47, 1 Pd at 2.64", "distance_beyond_the_edge's_row_A": 2.74, "height_over_the_edge's_row_A": -0.33, "most_displaced_atom_of_the_slab": "Pd, by 0.12 Å", "adatom's_Bader_charge_e": 0.64, "adatom's_Hirshfeld_moment_muB": 3.51, "cell's_moment_muB": 8.14, "change_in_the_work_function_eV": -0.14, "atoms_around_the_adatom_A": "Fe 0.00 0.00 0.00; Pd 1.44 -1.01 -1.63; Pd -1.44 -1.01 -1.64; Pd -1.39 1.69 -1.15; Pd 1.39 1.69 -1.15; Pd 0.00 -2.64 -0.05; Pd 0.00 0.61 -3.32; Pd 2.76 -2.77 -0.06; Pd -2.76 -2.77 -0.06"}, "saddle along the step's foot": {"energy_over_the_terrace_site_eV": 0.348, "nearest_neighbours_A": "1 Pd at 2.29, 1 Pd at 2.54, 1 Pd at 2.55, 1 Pd at 2.56", "distance_beyond_the_edge's_row_A": 2.27, "height_over_the_edge's_row_A": 0.11, "most_displaced_atom_of_the_slab": "Pd, by 0.28 Å", "adatom's_Bader_charge_e": 0.63, "adatom's_Hirshfeld_moment_muB": 3.58, "cell's_moment_muB": 8.5, "change_in_the_work_function_eV": -0.17, "adatom's_rough_share_of_the_motion_along_the_path": 0.91, "atoms_around_the_adatom_A": "Fe 0.00 0.00 0.00; Pd -0.01 -0.53 -2.23; Pd 1.36 -2.11 -0.39; Pd -1.37 -2.11 -0.40; Pd -0.01 2.10 -1.46; Pd 2.74 -0.42 -1.94; Pd -2.75 -0.43 -1.95; Pd 2.73 2.23 -1.58; Pd -2.74 2.22 -1.58; Pd -0.01 -3.23 -2.49; Pd 1.38 1.15 -3.73; Pd -1.40 1.15 -3.73"}}, "clean_surface": {"work_function_eV": {"PBEsol": 5.15, "r²SCAN+rVV10": 5.07, "RPBE": 4.82}, "largest_Hirshfeld_moment_of_an_atom_muB": {"PBEsol": 0.0, "r²SCAN+rVV10": 0.48, "RPBE": 0.33}}, "free_atom": {"moment_muB": {"PBEsol": 4.0, "r²SCAN+rVV10": 4.0, "RPBE": 4.0}}, "notes_on_the_results": {"doubts": ["The clean slab is magnetic in r²SCAN+rVV10 (up to 0.48 μB on an atom) and RPBE (up to 0.33 μB on an atom), but not in PBEsol. That magnetism may be an error of the functional, which its values then carry."]}, "run_times": ["r²SCAN+rVV10 relaxation of a bulk metal in the DFT code (1 atoms): 9 s on 8 vCPUs (AMD EPYC).", "r²SCAN+rVV10 relaxation of a clean slab (80 atoms): 90 s on one H100.", "PBEsol relaxation of a bulk metal in the DFT code (1 atoms): 7 s on 8 vCPUs (AMD EPYC).", "PBEsol relaxation of a clean slab, 2 runs (80 atoms): 15 to 28 s each on one H100.", "search for sites and paths on the learned potential PET-OMat-S v1.0.0 (81 atoms): 253 s on 8 vCPUs (AMD EPYC).", "PBEsol single points that steer the search in the DFT code, 7 runs (81 atoms): 12 to 20 s each on one H100.", "search for sites and paths on the learned potential PET-OMat-S v1.0.0, corrected to the DFT points so far, 3 runs (81 atoms): 178 to 431 s each on 8 vCPUs (AMD EPYC, Intel Xeon).", "PBEsol points that settle a minimum, and its search for lower states, in the DFT code, 3 runs (81 atoms): 31 to 41 s each on one H100.", "PBEsol points that settle a saddle, and its search for lower states, in the DFT code, 4 runs (81 atoms): 49 to 62 s each on one H100.", "PBEsol single point of a clean slab, with the search for lower states, in the DFT code (80 atoms): 31 s on one H100.", "PBEsol states of a free atom in the DFT code (1 atoms): 20 s on 8 vCPUs (AMD EPYC).", "PBEsol single points for the adatom's vibrations in the DFT code, 6 runs (81 atoms): 32 to 59 s each on one H100.", "r²SCAN+rVV10 single point of a clean slab, with the search for lower states, in the DFT code (80 atoms): 32 s on one H100.", "r²SCAN+rVV10 states of a free atom in the DFT code (1 atoms): 74 s on 8 vCPUs (AMD EPYC).", "r²SCAN+rVV10 points that settle a minimum, and its search for lower states, in the DFT code, 3 runs (81 atoms): 44 to 68 s each on one H100.", "r²SCAN+rVV10 points that settle a saddle, and its search for lower states, in the DFT code, 4 runs (81 atoms): 60 to 91 s each on one H100.", "RPBE relaxation of a bulk metal in the DFT code (1 atoms): 12 s on 8 vCPUs (AMD EPYC).", "RPBE relaxation of a clean slab, 2 runs (80 atoms): 16 to 27 s each on one H100.", "RPBE single point of a clean slab, with the search for lower states, in the DFT code (80 atoms): 23 s on one H100.", "RPBE states of a free atom in the DFT code (1 atoms): 76 s on 8 vCPUs (AMD EPYC).", "RPBE points that settle a minimum, and its search for lower states, in the DFT code, 3 runs (81 atoms): 35 to 58 s each on one H100.", "RPBE points that settle a saddle, and its search for lower states, in the DFT code, 4 runs (81 atoms): 43 to 48 s each on one H100."]}